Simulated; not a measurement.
{"formula": "NaAg2InF8", "space_group": "I422", "property": "electric field gradients and quadrupole couplings", "method": {"name": "r²SCAN", "program": "dft", "known_error": "In our tests on 74 crystals, none a known magnet or with a U, 83 quadrupole couplings lay typically 10% from the measured ones, but small ones can be far off, and in four salts with nearly degenerate d orbitals Fe's Mössbauer splittings were mostly 1.6 to 3 times too large."}, "notes": ["The gradients are for atoms at rest. Vzz is the tensor's principal value of largest size. A coupling is the size of eQVzz/h, for the isotope's tabulated quadrupole moment Q (Stone, IAEA, INDC(NDS)-0833, 2021).", "Spin–orbit coupling is left out, which can move the gradients at and beside In. In our tests it moved some heavy elements' by next to nothing, and Bi's in Bi₂Se₃ by over half.", "The gradients are those of the magnetic state, whose order, uneven filling of the orbitals or slight distortion can give a site a gradient or an asymmetry that the structure's symmetry forbids. Where it makes a site's atoms differ, the largest is given. An NQR line leaves out the hyperfine field of that order, which would split it.", "The remaining notes are on the crystal's structure and ground state.", "r²SCAN can choose the wrong magnetic order, or give one to a crystal that really has none."], "caution": "The crystal's structure or ground state is in some doubt; see the notes after the results.", "structure": {"cell": {"a": 5.394, "c": 10.651}, "sites": [["Na", "2a", 0, 0, 0], ["Ag", "4d", 0, 0.5, 0.25], ["In", "2b", 0, 0, 0.5], ["F", "16k", 0.1841, 0.2868, 0.6139]], "relaxed_in": "r²SCAN", "starting_structure": "a calculated one, made by putting other elements into a structure from the Materials Project or the Crystallography Open Database and relaxing it with the learned potential PET-OMat"}, "values": {"sites": {"Na": {"Vzz_1e21_V_per_m2": 0.63, "asymmetry": 0.0, "isotope": "23Na", "quadrupole_coupling_size_MHz": 1.58, "highest_NQR_line_MHz": 0.789}, "Ag": {"Vzz_1e21_V_per_m2": -13.3, "asymmetry": 0.01}, "In": {"Vzz_1e21_V_per_m2": 2.28, "asymmetry": 0.0, "Vzz_axis": "along c", "isotope": "115In", "quadrupole_coupling_size_MHz": 42.6, "highest_NQR_line_MHz": 7.09}, "F": {"Vzz_1e21_V_per_m2": 9.83, "asymmetry": 0.52}}}, "ground_state": {"method": "r²SCAN", "program": "dft", "energy_above_hull_meV_per_atom": 6, "magnetic_order": "antiferromagnetic"}, "notes_on_the_results": {"notes": ["By Löwdin's projections, In's p orbital along the axis of Vzz holds 0.34 electrons, and the two across it 0.34 each on average. These counts move charge from anions to cations, so they compare only between sites with like neighbours, and to about 0.03 electron. In our tests an imbalance of under 0.2 electron followed the gradient poorly.", "The remaining notes are on the crystal's structure and ground state.", "Without a U, the gap in r²SCAN of a compound with moments on an open d shell can be several times too narrow."]}, "run_times": {"this_property": ["r²SCAN single point with electric field gradients (24 atoms, 128 k-points, spin-polarised): 22 s on 16 vCPUs (Intel Xeon).", "r²SCAN single point (24 atoms, 128 k-points, spin-polarised): 25 s on 16 vCPUs (Intel Xeon).", "Together these used 13 vCPU-minutes."]}}